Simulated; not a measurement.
{"formula": "C14H11N3S", "space_group": "C2", "property": "spin–orbit splittings at the band edges", "method": {"name": "r²SCAN with spin–orbit coupling", "program": "dft", "known_error": "In our tests on 11 semiconductors with no atom heavier than tellurium, r²SCAN's split-off energies were typically 5% under the measured ones (in Carrier and Wei, arXiv:cond-mat/0403409), while its gaps are usually too narrow, and its spin splittings have had only one test against measurement (Sakano et al., arXiv:1205.3005)."}, "notes": ["The bands, and so the gap, were made self-consistent with spin–orbit coupling, with no atom moved.", "Coordinates of k are in the reciprocal axes of the conventional cell.", "The remaining notes are on the crystal's structure and ground state.", "In a crystal of molecules, the gap in r²SCAN+rVV10 was typically 35 to 45% narrower than by G₀W₀ in our tests."], "values": {"r²SCAN_gap_without_the_coupling_eV": 2.52, "r²SCAN_gap_with_the_coupling_eV": 2.52, "valence_top_at": "near k = (0, 0.39, 0)", "conduction_bottom_at": "zone-boundary point k = (1, 0, 0)", "valence_spin_splitting_meV": 1, "conduction_spin_splitting_meV": 0, "conduction_spin_splitting_coefficient_α_eV_Å": "under 0.05"}, "structure": {"cell": {"a": 20.211, "b": 5.584, "c": 11.859, "beta": 120.9}, "sites": [["C", "4c", 0.0139, 0, 0.2431], ["C", "4c", 0.0869, 0.3212, 0.8168], ["C", "4c", 0.0873, 0.386, 0.7033], ["C", "4c", 0.1076, 0.5402, 0.3095], ["C", "4c", 0.1173, 0.3321, 0.0277], ["C", "4c", 0.1161, 0.7498, 0.2542], ["C", "4c", 0.1324, 0.446, 0.936], ["C", "4c", 0.1331, 0.5787, 0.713], ["C", "4c", 0.1688, 0.3815, 0.3724], ["C", "4c", 0.1784, 0.704, 0.8309], ["C", "4c", 0.1787, 0.639, 0.9437], ["C", "4c", 0.1855, 0.7967, 0.2596], ["C", "4c", 0.2388, 0.4297, 0.3807], ["C", "4c", 0.2465, 0.6363, 0.323], ["H", "4c", 0.0465, 0.9914, 0.106], ["H", "4c", 0.0533, 0.291, 0.6119], ["H", "4c", 0.0536, 0.5042, 0.3045], ["H", "4c", 0.1329, 0.6348, 0.6253], ["H", "4c", 0.1416, 0.3703, 0.1308], ["H", "4c", 0.1615, 0.2196, 0.4151], ["H", "4c", 0.192, 0.9596, 0.2165], ["H", "4c", 0.2128, 0.8544, 0.8328], ["H", "4c", 0.2132, 0.7356, 0.0351], ["H", "4c", 0.1991, 0.1762, 0.6704], ["H", "4c", 0.2129, 0.8085, 0.5665], ["N", "4c", 0.0471, 0.1479, 0.8433], ["N", "4c", 0.0545, 0.9137, 0.1903], ["N", "4c", 0.0672, 0.1583, 0.9731], ["S", "4c", 0.0331, 0.951, 0.3948]], "relaxed_in": "r²SCAN+rVV10", "starting_structure": "a measured one from the Crystallography Open Database"}, "ground_state": {"method": "r²SCAN+rVV10", "program": "dft", "energy_above_hull_meV_per_atom": 230, "magnetic_order": "none"}, "notes_on_the_results": {"notes": ["Without the coupling, neither edge is a threefold level that lies clear of the other bands, so no split-off energy is given.", "Spins at the valence edge: the band's two branches lie within 1 meV of each other. The edge is a valley away from the k-points at which time reversal makes them meet, so it has no linear coefficient.", "Spins at the conduction edge: the band's two branches lie within 1 meV of each other. Near the zone-boundary point k = (1, 0, 0) they have no splitting that is linear in k, or one with a coefficient under 0.05 eV Å. The fit gives about 0.005, which is too small to be resolved here."]}, "run_times": {"this_property": ["r²SCAN single point, 2 runs (58 atoms): 8 s (24 k-points) and 35 s (80 k-points) on 16 vCPUs (Intel Xeon).", "r²SCAN single point with band energies, 2 runs (58 atoms, 24 k-points): 18 s (bands at 35 k-points) and 30 s (bands at 15 k-points) on 16 vCPUs (Intel Xeon).", "r²SCAN+SOC single point with band energies (58 atoms, 24 k-points, with a search for the band edges over many further k-points): 2.2 min on 16 vCPUs (Intel Xeon).", "Together these used 60 vCPU-minutes."]}}